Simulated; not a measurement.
{"material": "amorphous SiO₂/largely crystalline HfO₂ with an oxide layer of 50% Nb and 50% Ti", "family": "dipole layers between amorphous silica and largely crystalline hafnia", "design": {"dopant": "Nb", "codopant": "Ti", "share": 50}, "added_cations_1e14_per_cm2": {"Nb": 3.63, "Ti": 3.63}, "method": "Learned potentials made this structure. NEP89 quenched the two films, and PET-MAD relaxed them, and then, with every mass set to 25 u, melted the middle of the stack at 5000 K, held it at 3200 K for 4.5 ps, cooled it to 1400 K in 9 ps and then to 100 K, and relaxed it. r²SCAN at 500 eV (PAW, Γ point, dipole correction) then relaxed it for up to 12 steps, towards 0.12 eV/Å. Atoms tagged 0 stayed where the potentials put them, and those tagged 2 moved as one body. The undoped stacks' and crystalline oxides' values were calculated beforehand in the DFT code, with the same PAW files. A threshold shift is the vacuum step of a blank, which is the same stack with a layer of HfO₂, less this stack's.", "check_against_measurements": "This method missed its check: for six elements, differences between mean shifts were 0.32 V off, where 0.25 was allowed and predicting no change gives 0.44. That supports a large change's direction, and not its size. The other quantities are unchecked. No measured shift was compared for Nb. Measured with Ti alone, in other stacks: about +0.25 V for 1 nm of its oxide (Maeng et al., Applied Physics Letters 96, 082905, 2010).", "limits": "There is no silicon channel, gate metal or fixed charge, and the layer was put at the interface by hand. The potentials have no explicit long-range electrostatics. PET-MAD's energies favour large dipoles more than r²SCAN's do, so it probably exaggerates differences between layers. The slab's free faces can set its gap. The melt's height is fixed by an assumed volume for each oxide, which the added thickness mostly repeats.", "note": "This is one small glass. Its step scatters from glass to glass by 0.6 to 1.2 V, depending on the layer, so only the mean of many is a prediction. A state's shares are as the DFT code divides it among the atoms, and another division would give other shares.", "zero_of_the_shifts": "The blank only adds HfO₂ to HfO₂, which should shift nothing, yet its vacuum step lies 0.26 ± 0.05 V from that of the stack with no layer, for an unknown cause. So the zero of these shifts is unsure by about that much, and those from the blank were mostly more negative than the measured ones. This layer's mean shift is negative from the blank and positive from the stack with no layer, so the calculation doesn't show which way it moves a threshold.", "threshold_shift_of_all_cells_V": {"mean": -0.101, "standard_error": 0.06, "cells": 127, "mean_from_the_stack_with_no_layer": 0.162}, "r2SCAN": {"vacuum_step_hafnia_less_silica_eV": -0.516, "slab_gap_eV": 2.939, "highest_filled_state_shares": {"Si": 0.0, "O": 0.95, "Hf": 0.05, "Ti": 0.0, "Nb": 0.0}, "lowest_empty_state_shares": {"Si": 0.01, "O": 0.21, "Hf": 0.01, "Ti": 0.7, "Nb": 0.07}, "threshold_shift_V": -0.731, "largest_force_left_eV_per_angstrom": 0.075, "dopants": {"Nb": {"effective_coordination_number": 4.62, "oxygen_bond_angstrom": 1.913, "share_of_its_oxygens_on_Si": 0.37, "share_of_its_oxygens_on_Hf": 0.58}, "Ti": {"effective_coordination_number": 4.3, "oxygen_bond_angstrom": 1.86, "share_of_its_oxygens_on_Si": 0.38, "share_of_its_oxygens_on_Hf": 0.44}}, "Si_O_Si_bridges": 40, "oxygens_on_one_Si": 16, "O_O_bonds": 0}, "structure_from_the_learned_potentials": {"cell_angstrom": [10.5, 10.5, 29.0], "elements": "Si O O O O O O Si O Si O O Si O Si Si O O O O O O O Si O Si Si Si O Si O O Si O Si O O O Si Si O O O O O O Si Si O O O O O O Si Si O O O O O Si Si O O O O Si O Si O Si Hf O O Hf O O Hf Hf Hf O O Hf O O Hf O O O O O O Hf Hf O O Hf O O O O O O O O Hf O O Hf O O Hf Hf O O Hf O O O O O O Hf O Hf O O O Hf O O O Hf Hf Hf Hf O O O O O Hf Hf O O O O O O Ti Ti Nb O O O Ti O O O O Nb O Nb O Ti O O O Nb", "tags": "11101010101011101001100101010110001111101001011000011100110100110100000121111222111222112121221211121112111222122122121122212111121221212121222211111111111111111111111111", "positions_angstrom": [[6.934, 2.645, 10.795], [3.44, 9.621, 10.597], [7.707, 3.084, 15.444], [4.388, 4.452, 5.976], [9.666, 4.686, 14.331], [7.135, 4.186, 5.909], [1.468, 10.453, 11.953], [8.097, 5.47, 6.284], [8.054, 2.1, 11.831], [2.338, 1.19, 5.72], [6.451, 1.522, 9.699], [5.652, 2.505, 7.353], [5.92, 7.665, 9.479], [6.974, 6.465, 9.857], [4.499, 7.322, 13.527], [0.326, 8.301, 8.345], [6.899, 8.982, 9.698], [5.387, 7.601, 7.954], [7.51, 8.94, 6.887], [5.627, 1.935, 13.946], [1.502, 5.338, 13.201], [2.685, 3.723, 7.688], [7.8, 0.941, 7.478], [0.836, 3.686, 10.716], [9.202, 10.196, 5.332], [4.644, 2.405, 12.746], [0.176, 9.542, 5.663], [8.533, 4.508, 15.515], [9.549, 5.746, 5.584], [2.787, 0.508, 11.084], [8.241, 8.59, 11.796], [5.148, 8.707, 5.692], [6.307, 1.23, 8.125], [0.181, 9.492, 7.277], [2.959, 8.14, 10.2], [5.6, 3.08, 11.618], [9.548, 8.307, 9.367], [7.475, 5.707, 15.411], [7.331, 5.124, 9.015], [5.132, 10.328, 5.948], [3.961, 5.977, 12.745], [1.743, 5.409, 5.748], [5.978, 4.854, 8.19], [10.294, 4.948, 11.144], [0.517, 6.892, 7.555], [2.838, 1.506, 9.744], [2.57, 5.71, 11.967], [0.481, 6.482, 5.981], [0.49, 7.967, 5.195], [2.345, 2.781, 5.263], [3.814, 0.568, 5.403], [4.443, 7.44, 10.144], [1.796, 8.395, 9.09], [5.876, 7.684, 12.762], [2.765, 4.144, 6.118], [6.256, 7.944, 6.623], [7.618, 3.903, 10.026], [2.177, 7.137, 11.261], [8.501, 5.274, 7.86], [3.804, 1.178, 12.143], [6.557, 0.323, 5.285], [7.849, 10.387, 6.216], [7.467, 7.834, 12.982], [9.146, 0.073, 10.544], [1.267, 0.123, 5.091], [0.933, 3.041, 9.234], [5.297, 0.058, 7.574], [2.272, 2.344, 8.434], [1.971, 1.234, 7.304], [5.749, 4.013, 6.799], [7.004, 6.656, 6.004], [8.445, 9.118, 10.289], [10.127, 2.23, 23.474], [4.699, 10.091, 19.094], [9.286, 4.514, 16.946], [5.806, 5.942, 19.78], [8.022, 2.572, 18.52], [3.729, 3.978, 23.901], [2.286, 7.477, 22.379], [4.877, 5.727, 23.467], [5.18, 10.074, 17.112], [1.564, 10.305, 17.683], [1.663, 7.727, 15.295], [10.125, 5.729, 23.483], [6.127, 5.728, 21.882], [6.169, 0.476, 23.848], [1.299, 2.166, 19.763], [2.198, 3.988, 20.28], [8.977, 7.48, 23.909], [0.101, 7.56, 13.006], [8.98, 0.486, 23.909], [5.86, 1.488, 17.788], [8.978, 3.978, 23.904], [4.876, 9.224, 23.472], [2.794, 9.126, 19.187], [0.876, 9.222, 21.897], [4.912, 3.915, 19.374], [3.636, 4.055, 17.821], [3.414, 8.514, 13.34], [0.92, 3.98, 23.847], [7.277, 7.33, 20.296], [9.602, 8.778, 16.006], [1.356, 10.21, 15.051], [3.404, 9.226, 22.085], [7.09, 5.675, 18.177], [8.15, 6.335, 12.825], [6.208, 6.668, 16.582], [8.656, 2.23, 22.085], [0.92, 0.479, 23.847], [7.542, 7.479, 22.375], [9.271, 0.711, 16.649], [3.728, 7.477, 23.9], [10.128, 9.228, 23.484], [1.092, 5.753, 19.761], [8.655, 9.231, 22.098], [3.401, 5.727, 22.084], [2.867, 6.869, 16.705], [0.883, 2.228, 21.892], [7.383, 4.152, 20.25], [1.38, 7.798, 17.872], [0.875, 5.732, 21.895], [3.407, 2.226, 22.09], [6.17, 3.984, 23.847], [6.337, 2.4, 19.639], [3.729, 0.475, 23.903], [6.412, 9.055, 19.763], [2.302, 0.424, 20.207], [2.866, 4.947, 15.804], [4.793, 7.638, 19.777], [7.543, 0.48, 22.381], [2.113, 7.474, 20.258], [8.654, 5.73, 22.094], [6.168, 7.474, 23.843], [1.531, 8.978, 13.474], [7.54, 3.98, 22.375], [2.167, 1.145, 16.281], [4.876, 2.227, 23.48], [2.184, 5.437, 18.105], [6.13, 2.234, 21.897], [1.443, 2.632, 15.166], [0.919, 7.479, 23.857], [6.13, 9.223, 21.89], [2.291, 3.977, 22.375], [2.292, 0.476, 22.376], [10.197, 0.99, 19.465], [6.785, 0.234, 15.787], [10.358, 3.739, 19.439], [9.325, 0.294, 13.644], [8.162, 9.499, 18.69], [4.696, 7.058, 15.138], [0.794, 8.925, 16.523], [8.544, 10.065, 15.176], [6.102, 2.151, 15.754], [0.37, 2.488, 11.73], [4.617, 5.976, 17.627], [9.696, 6.164, 19.259], [9.584, 1.125, 11.99], [7.139, 0.602, 20.223], [4.056, 0.818, 15.94], [2.377, 2.435, 17.95], [7.651, 8.596, 14.377], [8.802, 4.608, 18.79], [3.582, 3.412, 13.428], [9.945, 5.839, 12.812], [2.316, 4.434, 10.983], [2.233, 4.03, 14.436], [4.965, 3.472, 16.363], [3.637, 8.702, 17.256], [6.326, 8.434, 17.427], [8.737, 0.715, 18.428]]}, "structure_after_r2SCAN": {"cell_angstrom": [10.5, 10.5, 29.0], "elements": "Si O O O O O O Si O Si O O Si O Si Si O O O O O O O Si O Si Si Si O Si O O Si O Si O O O Si Si O O O O O O Si Si O O O O O O Si Si O O O O O Si Si O O O O Si O Si O Si Hf O O Hf O O Hf Hf Hf O O Hf O O Hf O O O O O O Hf Hf O O Hf O O O O O O O O Hf O O Hf O O Hf Hf O O Hf O O O O O O Hf O Hf O O O Hf O O O Hf Hf Hf Hf O O O O O Hf Hf O O O O O O Ti Ti Nb O O O Ti O O O O Nb O Nb O Ti O O O Nb", "tags": "11101010101011101001100101010110001111101001011000011100110100110100000121111222111222112121221211121112111222122122121122212111121221212121222211111111111111111111111111", "positions_angstrom": [[6.937, 2.67, 10.747], [3.568, 9.641, 10.382], [8.006, 3.031, 15.21], [4.388, 4.452, 5.976], [9.867, 4.649, 14.044], [7.135, 4.186, 5.909], [1.64, 10.445, 11.818], [8.097, 5.47, 6.284], [8.027, 2.115, 11.81], [2.338, 1.19, 5.72], [6.463, 1.509, 9.693], [5.652, 2.505, 7.353], [5.952, 7.672, 9.475], [7.006, 6.473, 9.835], [4.64, 7.328, 13.304], [0.326, 8.301, 8.345], [6.926, 8.993, 9.685], [5.387, 7.601, 7.954], [7.51, 8.94, 6.887], [5.75, 2.072, 13.778], [1.606, 5.395, 13.042], [2.685, 3.723, 7.688], [7.8, 0.941, 7.478], [0.882, 3.692, 10.637], [9.202, 10.196, 5.332], [4.696, 2.446, 12.62], [0.176, 9.542, 5.663], [8.778, 4.47, 15.256], [9.549, 5.746, 5.584], [2.95, 0.502, 10.979], [8.326, 8.705, 11.791], [5.148, 8.707, 5.692], [6.307, 1.23, 8.125], [0.181, 9.492, 7.277], [3.015, 8.154, 10.107], [5.587, 3.184, 11.476], [9.567, 8.31, 9.376], [7.675, 5.618, 15.144], [7.339, 5.126, 9.005], [5.132, 10.328, 5.948], [4.083, 5.962, 12.573], [1.743, 5.409, 5.748], [5.978, 4.854, 8.19], [10.38, 4.989, 10.948], [0.517, 6.892, 7.555], [2.94, 1.575, 9.712], [2.678, 5.699, 11.82], [0.481, 6.482, 5.981], [0.49, 7.967, 5.195], [2.345, 2.781, 5.263], [3.814, 0.568, 5.403], [4.48, 7.412, 10.126], [1.811, 8.421, 9.042], [6.012, 7.686, 12.536], [2.765, 4.144, 6.118], [6.256, 7.944, 6.623], [7.669, 3.891, 9.975], [2.231, 7.129, 11.145], [8.501, 5.274, 7.86], [4.003, 1.118, 12.035], [6.557, 0.323, 5.285], [7.849, 10.387, 6.216], [7.578, 7.808, 12.894], [9.162, 0.143, 10.426], [1.267, 0.123, 5.091], [0.909, 2.978, 9.183], [5.297, 0.058, 7.574], [2.272, 2.344, 8.434], [1.971, 1.234, 7.304], [5.749, 4.013, 6.799], [7.004, 6.656, 6.004], [8.473, 9.169, 10.261], [10.694, 2.358, 23.182], [5.056, 10.126, 18.855], [9.638, 4.572, 16.621], [6.326, 6.025, 19.532], [8.457, 2.686, 18.226], [4.296, 4.107, 23.608], [2.854, 7.606, 22.087], [5.445, 5.855, 23.174], [5.483, 10.123, 16.879], [1.852, 10.362, 17.462], [1.903, 7.753, 15.093], [10.693, 5.857, 23.19], [6.694, 5.856, 21.59], [6.736, 0.605, 23.556], [1.714, 2.314, 19.492], [2.734, 4.121, 19.936], [9.545, 7.608, 23.617], [0.184, 7.624, 12.872], [9.548, 0.614, 23.616], [6.313, 1.496, 17.557], [9.546, 4.106, 23.612], [5.443, 9.353, 23.18], [3.106, 9.283, 18.916], [1.444, 9.351, 21.605], [5.41, 4.024, 19.148], [3.995, 4.161, 17.719], [3.565, 8.519, 13.101], [1.488, 4.109, 23.555], [7.812, 7.445, 20.009], [9.857, 8.731, 15.766], [1.599, 10.244, 14.861], [3.972, 9.354, 21.793], [7.528, 5.809, 17.864], [8.268, 6.336, 12.612], [6.569, 6.782, 16.282], [9.224, 2.359, 21.793], [1.488, 0.607, 23.555], [8.11, 7.608, 22.083], [9.503, 0.686, 16.36], [4.296, 7.605, 23.607], [10.695, 9.357, 23.192], [1.5, 5.914, 19.484], [9.223, 9.36, 21.806], [3.968, 5.856, 21.791], [3.2, 6.927, 16.448], [1.451, 2.356, 21.599], [7.902, 4.277, 19.962], [1.691, 7.858, 17.659], [1.442, 5.86, 21.603], [3.975, 2.354, 21.798], [6.737, 4.112, 23.555], [6.812, 2.519, 19.368], [4.297, 0.604, 23.611], [6.864, 9.11, 19.472], [2.748, 0.586, 19.926], [3.12, 4.974, 15.568], [5.326, 7.67, 19.548], [8.111, 0.609, 22.088], [2.603, 7.59, 19.971], [9.222, 5.859, 21.802], [6.736, 7.602, 23.551], [1.678, 8.978, 13.314], [8.108, 4.109, 22.083], [2.433, 1.199, 16.067], [5.443, 2.356, 23.187], [2.547, 5.545, 17.842], [6.697, 2.362, 21.604], [1.525, 2.677, 15.098], [1.487, 7.608, 23.565], [6.697, 9.352, 21.598], [2.858, 4.105, 22.082], [2.86, 0.605, 22.084], [10.624, 1.137, 19.139], [6.989, 0.246, 15.463], [10.809, 3.908, 19.192], [9.445, 0.233, 13.472], [8.651, 9.536, 18.444], [4.912, 7.11, 14.908], [1.035, 8.948, 16.33], [8.72, 10.017, 15.023], [6.349, 2.201, 15.556], [0.385, 2.529, 11.678], [4.99, 6.044, 17.32], [10.123, 6.302, 18.925], [9.579, 1.182, 11.887], [7.637, 0.711, 19.898], [4.335, 0.911, 15.767], [2.756, 2.514, 17.691], [7.726, 8.395, 14.383], [9.239, 4.736, 18.473], [3.542, 3.371, 13.248], [10.074, 5.895, 12.611], [2.384, 4.416, 10.846], [2.274, 4.078, 14.323], [5.287, 3.52, 16.239], [3.942, 8.776, 17.004], [6.694, 8.541, 17.201], [9.116, 0.784, 18.194]]}, "run_times": ["melt and quench of 2 cells with the learned potential PET-MAD, 64 runs (170 atoms): 3,146 to 6,176 s each on 4 vCPUs (AMD EPYC, Intel Xeon).", "r²SCAN relaxation, 128 runs (170 atoms): 121 to 944 s each on 16 vCPUs (AMD EPYC, Intel Xeon).", "HSE06 single point, 4 runs (170 atoms): 525 to 1,645 s each on 16 vCPUs (AMD EPYC, Intel Xeon)."]}